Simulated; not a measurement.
{"formula": "CsAgCl2", "space_group": "Cmcm", "property": "relaxed structure and formation energy", "method": {"name": "r²SCAN+rVV10", "program": "dft", "known_error": "On compounds with a large volume per atom in our tests, it missed measured formation enthalpies by 0.06 eV per atom and volumes by 1.7% on average. Its competing phases and elements may have used any of our builds. Put on one zero, their energies agreed within 0.13 meV per atom in nine of ten, but about one magnetic run in fifty ended in another state."}, "notes": ["A learned potential took the relaxation's first steps, and DFT finished it. No distortion of lower symmetry was looked for, except any that an order of spins or orbitals brings, so the crystal may be unstable against one.", "The hull is built from a list of measured and predicted phases of these elements, in the same method. Most of those were relaxed by a learned potential and then loosely by DFT, which in a few left the potential's cell as it was.", "In our tests the cohesive energies of 22 transition metals missed by 0.4 eV per atom on average, and a compound carries its elements' errors in proportion.", "A label such as Cl1 counts that element's sites, in the structure's order.", "The formation energy is relative to bcc Cs, fcc Ag and Cl₂ molecules.", "r²SCAN+rVV10 puts Cu's and Ag's filled d levels too high, so such a compound's gap is typically 1 to 2 eV too narrow, and can close."], "structure": {"cell": {"a": 4.348, "b": 19.109, "c": 5.576}, "sites": [["Cs", "4c", 0, 0.0838, 0.25], ["Ag", "4c", 0, 0.3007, 0.25], ["Cl", "4c", 0, 0.4325, 0.25], ["Cl", "4c", 0, 0.724, 0.25]], "relaxed_in": "r²SCAN+rVV10", "before_relaxation": {"source": "a measured one from the Crystallography Open Database", "space_group": "Cmcm", "cell": {"a": 4.374, "b": 19.199, "c": 5.685}, "sites": [["Cs", "4c", 0, 0.083, 0.25], ["Ag", "4c", 0, 0.3001, 0.25], ["Cl", "4c", 0, 0.4295, 0.25], ["Cl", "4c", 0, 0.7199, 0.25]]}}, "values": {"formation_energy_eV_per_atom": -1.518, "energy_above_hull_meV_per_atom": 0, "cohesive_energy_eV_per_atom": 3.16, "band_gap_eV": 2.81, "gap_is_direct": false, "least_direct_gap_eV": 3.24, "density_g_per_cm3": 4.47, "volume_Å3_per_atom": 28.96, "magnetic_order": "none", "dimensions_of_bonding": 3, "is_polar": false, "nearest_neighbours_Å": {"Ag–Cl": 2.52, "Cs–Cl": 3.45}, "neighbours": {"Cs": "8 Cl (2 at 3.45, 4 at 3.55 and 2 at 3.62 Å) [CsCl₈ cube]", "Ag": "5 Cl (1 at 2.52, 2 at 2.62 and 2 at 2.83 Å) [AgCl₅ trigonal bipyramid]", "Cl1": "1 Ag at 2.52 Å and 6 Cs (4 at 3.55 and 2 at 3.62 Å)", "Cl2": "4 Ag (2 at 2.62 and 2 at 2.83 Å) and 2 Cs at 3.45 Å"}, "lowest_mixture_of_other_formulas": [{"formula": "Cs2AgCl3", "space_group": "Pnma", "share_of_atoms": 0.75, "formation_energy_eV_per_atom": -1.786, "structure_is_from": "the Materials Project"}, {"formula": "AgCl", "space_group": "Fm-3m", "share_of_atoms": 0.25, "formation_energy_eV_per_atom": -0.673, "structure_is_from": "the Materials Project"}], "energy_above_that_mixture_meV_per_atom": -10}, "measured": ["Measured at an unlisted temperature: a = 4.374 Å, b = 19.199 Å and c = 5.685 Å (Gaebell et al., Zeitschrift für anorganische und allgemeine Chemie, 1983; COD 1509264). The relaxed volume is 3.0% smaller. In the measured cell, the relaxed fractional coordinates put every atom within 0.08 Å of its measured place.", "The measured optical gap is 4.17 eV, at an unstated temperature, from a Tauc plot, on a polycrystal, taken here to be of the form with space group Cmcm (Cheng et al., Dalton Transactions, 2026).", "Measured: optical gap 4.38 eV (powder, indirect, microcrystals grown with NaCl additive (Na/Ag = 0.5), Tauc plot).", "Measured: volume 29.84 Å³/atom (diffraction)."], "notes_on_the_results": {"notes": ["Through its 5 Cl, Ag shares edges with 4 Ag, and corners with 4 Ag (Ag–Cl–Ag 112 to 161°). That count leaves out Cs.", "Another structure of this formula, one from the Materials Project in space group P4/nmm, lies 4 meV per atom above the crystal, which counts as a tie, and its volume is about 6% larger.", "The relaxed crystal is itself among the listed phases, one from the Materials Project, and the Materials Project or the COD lists a sample in its space group.", "No moments survive from a start with parallel spins.", "The band gap is indirect, from a point near k = (0.45, 0.15, 0.5) to Γ. The least direct gap lies at Γ. Here k is in the reciprocal axes of the conventional cell."]}, "run_times": {"relaxation_and_ground_state": ["r²SCAN+rVV10 single point, 2 runs (8 atoms): 11 s (40 k-points, spin-polarised) and 12 s (160 k-points) on 4 vCPUs (AMD EPYC).", "r²SCAN+rVV10 relaxation (8 atoms, 40 k-points, 5 steps): 10 s on 4 vCPUs (AMD EPYC).", "r²SCAN+rVV10 single point with band energies, 4 runs (8 atoms, 40 k-points): from 7 s (bands at 10 k-points) to 13 s (bands at 76 k-points) on 4 vCPUs (AMD EPYC), summing to 37 s.", "Together these used 4.7 vCPU-minutes."]}}